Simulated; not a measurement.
{"formula": "Ca3Mn2N4", "space_group": "Pnna", "property": "electric field gradients and quadrupole couplings", "method": {"name": "r²SCAN", "program": "dft", "known_error": "In our tests on 74 crystals, none a known magnet or with a U, 83 quadrupole couplings lay typically 10% from the measured ones, but small ones can be far off, and in four salts with nearly degenerate d orbitals Fe's Mössbauer splittings were mostly 1.6 to 3 times too large."}, "notes": ["The gradients are for atoms at rest. Vzz is the tensor's principal value of largest size. A coupling is the size of eQVzz/h, for the isotope's tabulated quadrupole moment Q (Stone, IAEA, INDC(NDS)-0833, 2021). A site's number counts its element's sites in the structure's order.", "The gradients are those of the magnetic state, whose order, uneven filling of the orbitals or slight distortion can give a site a gradient or an asymmetry that the structure's symmetry forbids. Where it makes a site's atoms differ, the largest is given. An NQR line leaves out the hyperfine field of that order, which would split it.", "The remaining notes are on the crystal's structure and ground state.", "r²SCAN can choose the wrong magnetic order, or give one to a crystal that really has none."], "caution": "Some of these results are doubtful; see the notes after them.", "values": {"sites": {"Ca1": {"Vzz_1e21_V_per_m2": 2.7, "asymmetry": 0.18, "isotope": "43Ca", "quadrupole_coupling_size_MHz": 2.66, "highest_NQR_line_MHz": 0.569}, "Ca2": {"Vzz_1e21_V_per_m2": -3.18, "asymmetry": 0.88, "isotope": "43Ca", "quadrupole_coupling_size_MHz": 3.14, "highest_NQR_line_MHz": 0.616}, "Mn1": {"Vzz_1e21_V_per_m2": -2.1, "asymmetry": 0.05, "Vzz_axis": "at 71° to its shortest bond (to N)", "isotope": "55Mn", "quadrupole_coupling_size_MHz": 16.7, "highest_NQR_line_MHz": 5.02}, "Mn2": {"Vzz_1e21_V_per_m2": -5.75, "asymmetry": 0.46, "Vzz_axis": "at 24° to its shortest bond (to N)", "isotope": "55Mn", "quadrupole_coupling_size_MHz": 45.9, "highest_NQR_line_MHz": 13.3}, "N1": {"Vzz_1e21_V_per_m2": 1.47, "asymmetry": 0.15, "isotope": "14N", "quadrupole_coupling_size_MHz": 0.726, "highest_NQR_line_MHz": 0.571}, "N2": {"Vzz_1e21_V_per_m2": 1.16, "asymmetry": 0.72, "isotope": "14N", "quadrupole_coupling_size_MHz": 0.572, "highest_NQR_line_MHz": 0.532}}}, "structure": {"cell": {"a": 5.605, "b": 9.701, "c": 9.024}, "sites": [["Ca", "4c", 0.25, 0, 0.0992], ["Ca", "8e", 0.1107, 0.1562, 0.4152], ["Mn", "4c", 0.25, 0, 0.7667], ["Mn", "4d", 0.6363, 0.25, 0.25], ["N", "8e", 0.0018, 0.0816, 0.6627], ["N", "8e", 0.1254, 0.64, 0.6229]], "relaxed_in": "r²SCAN", "starting_structure": "a calculated one from the Materials Project"}, "ground_state": {"method": "r²SCAN", "program": "dft", "energy_above_hull_meV_per_atom": 19, "magnetic_order": "antiferromagnetic"}, "notes_on_the_results": {"notes": ["By Löwdin's projections, Mn1's d orbitals hold 5.51 electrons, and dxy + dx²−y² − (dxz + dyz)/2 − dz² is −0.10, with z along the axis of Vzz; Mn2's d orbitals hold 5.51 electrons, and dxy + dx²−y² − (dxz + dyz)/2 − dz² is +0.02, with z along the axis of Vzz. These counts move charge from anions to cations, so they compare only between sites with like neighbours, and to about 0.03 electron. A positive imbalance makes Vzz more positive, but uneven p orbitals, which aren't counted, often outweigh it.", "Where the asymmetry is near 1, Vzz's sign and axis say little.", "The remaining notes are on the crystal's structure and ground state.", "Without a U, the gap in r²SCAN of a compound with moments on an open d shell can be several times too narrow."]}, "run_times": {"this_property": ["r²SCAN single point with electric field gradients (72 atoms, 90 k-points, spin-polarised): 3.6 min on 16 vCPUs (AMD EPYC).", "r²SCAN single point (72 atoms, 90 k-points, spin-polarised): 5.3 min on 16 vCPUs (AMD EPYC).", "Together these used 2.4 vCPU-hours."]}}